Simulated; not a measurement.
{"formula": "Zn2PaI8", "space_group": "C2/m", "property": "relaxed structure and formation energy", "method": {"name": "r²SCAN+rVV10", "program": "dft", "known_error": "On compounds of Pa to Cm in our tests, with or without rVV10, it missed over 50 measured formation enthalpies by 0.07 to 0.08 eV per atom and 147 volumes by 2.2% on average. Its competing phases and elements may have used any of our builds. Put on one zero, their energies agreed within 0.13 meV per atom in nine of ten, but about one magnetic run in fifty ended in another state."}, "notes": ["A learned potential took the relaxation's first steps, and DFT finished it. No distortion of lower symmetry was looked for, except any that an order of spins or orbitals brings, so the crystal may be unstable against one.", "The values with spin–orbit coupling rest on a further run, with no atom moved and the spins started along c. All the others leave it out. With Pa to Cm we haven't tested the coupling's effect on the formation energy against measurement, and it can differ much between functionals and between programs.", "The hull is built from a list of measured and predicted phases of these elements, in the same method. Most of those were relaxed by a learned potential and then loosely by DFT, which in a few left the potential's cell as it was.", "In our tests the cohesive energies of Th to Cm missed by up to 1 eV per atom.", "A label such as I1 counts that element's sites, in the structure's order.", "Our list of phases has no other structure of this formula, so none was compared.", "Few compounds of Pa have been made, so a missing competing phase is likelier than usual.", "A partly filled 5f shell has several states in r²SCAN, and a calculation can end in one that is up to 0.1 eV per atom above the lowest, with another gap and another ranking of the magnetic orders.", "The moments on protactinium are the spins alone, without the orbital moment, which opposes the spin and is usually as large or larger. The real moments on protactinium, and their order, may be quite different, or they may vanish.", "Protactinium has no stable isotope, so this crystal is radioactive.", "Its gap is called direct or indirect in the zone of the magnetic cell, which is twice as large as the crystal's primitive cell and folds its bands. r²SCAN puts the filled 5f levels of protactinium too high and the empty ones too low, so the real gap may be much wider than r²SCAN's, as it was by 1.5 to 2 eV in our tests of three dioxides.", "With spin–orbit coupling a gap in r²SCAN+rVV10 is usually too narrow, so it needn't be nearer the real one than the gap without.", "r²SCAN+rVV10 can choose the wrong magnetic order, or give one to a crystal that really has none."], "caution": "Some of these results are doubtful; see the notes after them.", "values": {"formation_energy_eV_per_atom": -0.821, "energy_above_hull_meV_per_atom": 56, "cohesive_energy_eV_per_atom": 2.81, "band_gap_eV": 1.1, "gap_is_direct": true, "least_direct_gap_eV": 1.1, "density_g_per_cm3": 4.31, "volume_Å3_per_atom": 48.27, "magnetic_order": "antiferromagnetic", "kind_of_order_is_decided_in_this_method": false, "net_moment_μB_per_formula_unit": 0.0, "formation_energy_with_spin_orbit_eV_per_atom": -0.807, "band_gap_with_spin_orbit_eV": 0.92, "dimensions_of_bonding": 1, "is_polar": false, "nearest_neighbours_Å": {"Zn–I": 2.61, "Pa–I": 2.94}, "neighbours": {"Zn": "4 I (1 at 2.61, 2 at 2.62 and 1 at 2.63 Å) [ZnI₄ tetrahedron, angles 102 to 112°]", "Pa": "6 I (2 at 2.94 and 4 at 3.09 Å) [PaI₆ octahedron]", "I1": "2 Zn at 2.61 and 2.63 Å (78° apart)", "I2": "1 Pa at 2.94 Å", "I3": "1 Zn at 2.62 Å and 1 Pa at 3.09 Å"}, "shortest_distances_of_other_pairs_Å": {"Zn–Zn": 3.29, "Zn–Pa": 3.66}, "lowest_mixture_of_other_formulas": [{"formula": "ZnI2", "space_group": "I4_1/acd", "share_of_atoms": 0.545, "formation_energy_eV_per_atom": -0.673, "structure_is_from": "the Materials Project"}, {"formula": "PaI4", "space_group": "P2_1/c", "share_of_atoms": 0.455, "formation_energy_eV_per_atom": -1.122, "structure_is_by_analogy": true}], "energy_above_that_mixture_meV_per_atom": 56}, "structure": {"cell": {"a": 9.568, "b": 11.45, "c": 10.565, "beta": 113.45}, "sites": [["Zn", "4i", 0.0272, 0, 0.3558], ["Pa", "2a", 0, 0, 0], ["I", "4i", 0.2302, 0, 0.6101], ["I", "4i", 0.3256, 0, 0.0515], ["I", "8j", 0.0565, 0.1875, 0.2257]], "relaxed_in": "r²SCAN+rVV10", "before_relaxation": {"source": "a calculated one from the Alexandria database", "space_group": "C2/m", "cell": {"a": 10.115, "b": 12.357, "c": 10.848, "beta": 114.01}, "sites": [["Zn", "4i", 0.0236, 0, 0.3545], ["Pa", "2a", 0, 0, 0], ["I", "4i", 0.2195, 0, 0.6071], ["I", "4i", 0.3117, 0, 0.0585], ["I", "8j", 0.0503, 0.1738, 0.2222]]}}, "notes_on_the_results": {"notes": ["Through its 4 I, Zn shares edges with 1 Zn and 1 Pa. Through its 6 I, Pa shares edges with 2 Zn.", "The strongest bonds, judged by their lengths, form chains, and the shortest contact between those is I–I at 3.90 Å.", "The formation energy is relative to hcp Zn, tetragonal Pa and solid I₂.", "The magnetic order is undecided, since the lowest states are too close to rank with confidence. The spins lie 7.5 Å or more apart and hardly couple, so they would be paramagnetic at all but the lowest temperatures.", "Its band edges weren't searched for again with spin–orbit coupling, so its gap with that may be too wide."]}, "run_times": {"relaxation_and_ground_state": ["The learned potential PET-MAD, first guess at the structure, which DFT may not use (11 atoms): 13 s on 4 vCPUs (AMD EPYC).", "r²SCAN+rVV10 single point, 7 runs (11 atoms): from 17 s (18 k-points, light settings) to 54 s (24 k-points, spin-polarised, light settings) on 4 vCPUs (Intel Xeon), summing to 4.3 min.", "r²SCAN+rVV10 single point, 10 runs (spin-polarised, light settings): from 5 s (22 atoms, 9 k-points) to 40 s (22 atoms, 32 k-points) on 16 vCPUs, summing to 3.6 min.", "r²SCAN+rVV10 relaxation, 5 runs (spin-polarised): from 20 s (11 atoms, 96 k-points, 2 steps) to 94 s (22 atoms, 48 k-points, 2 steps) on 16 vCPUs, summing to 4.8 min.", "r²SCAN+rVV10 single point with band energies, 3 runs (22 atoms, spin-polarised): from 47 s (48 k-points, bands at 40 k-points) to 2.9 min (48 k-points, bands at 83 k-points) on 16 vCPUs, summing to 4.5 min.", "r²SCAN+rVV10+SOC single point with band energies (22 atoms, 8 k-points, bands at 11 k-points): 2.6 min on 16 vCPUs (Intel Xeon).", "Together these used 4.5 vCPU-hours."]}}